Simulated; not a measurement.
{"title": "Br₂ breaking the last Ge–Ge back bond of (*Ge)GeF₃, on Ge(111), with one F on each top Ge atom (after 2 F₂)", "sort": "cleavage of the last back bond", "process": "chemical etching, by neutral molecules or atoms in a vacuum, with no ions, light or solvent", "equation": "(*Ge)GeF₃ + Br₂(g) → *GeBr + GeBrF₃(g)", "notation": "A star marks an atom that is bound to the rest of the solid, a dot a dangling bond, and (g) one molecule or atom in the gas.", "surface": "Ge(111), with one F on each top Ge atom. It was made from the H-ended face, with F in place of each H. The surface had already been through (*Ge)₃GeF + F₂(g) → (*Ge)₂GeF₂ + *GeF. Then came (*Ge)₂GeF₂ + F₂(g) → (*Ge)GeF₃ + *GeF. Each earlier step gave the lowest such product that a search found, whatever its barrier. A freer search of one of those steps ended with another bond broken, and the search for this step didn't start from that form, whatever its energy.", "molecules": ["Br₂, bromine"], "series": [{"series": "A molecule breaks one of a surface atom's bonds (the proton's relay: none; the surface: Ge(111), with one F on each top Ge atom; the site: 1; the bond: to *Ge (a back bond); the atom's end groups: F₃; the atom's bonds to the solid: 1; the earlier steps: 2 × F₂)", "what_changes": "the etchant", "here": "Br₂"}, {"series": "A molecule breaks one of a surface atom's bonds (the etchant: Br₂; the proton's relay: none; the atom's end groups: F₃; the atom's bonds to the solid: 1; the earlier steps: 2 × F₂; the kind of bond: one to the solid)", "what_changes": "the surface and its site", "here": "Ge(111), with one F on each top Ge atom; site 1; (*Ge)GeF₃; bond to *Ge (a back bond)"}, {"series": "A molecule breaks one of a surface atom's bonds (the etchant: Br₂; the proton's relay: none; the surface: Ge(111), with one F on each top Ge atom; the site: 1; the atom's end groups at first: F; the kind of bond: one to the solid; the earlier steps' gas: F₂)", "what_changes": "the number of earlier steps on that atom", "here": "2, (*Ge)GeF₃, bond to *Ge (a back bond)"}], "method": {"slab": "The slab was cut from the bulk crystal, with 3 bilayers and an H-capped back. The lowest bilayer and its H are held. For this record DFT relaxed all but the 27 held atoms of the slab's 76 (Ge₅₄H₉F₁₃), in a periodic cell of 12.00 by 12.00 Å at 120° (1.25 nm²) that is 27.5 Å high.", "dft": "Plane-wave PAW DFT, with a cutoff of 570 eV (around which the plane waves fade out), a 2×2 mesh of k-points shifted from Γ by 0.5 and 0.5 of a step, Gaussian smearing of 0.01 eV and a dipole correction. Each gas is one molecule in a box, at the same cutoff. Structures were converged on r²SCAN+rVV10's own forces, to 0.03 eV/Å unless a doubt says otherwise, by our optimiser, in which a learned potential only chooses the next point. Each energy is then a single point with a search for lower electronic states, magnetic ones included. The values in HSE06-D3(BJ), rev-vdW-DF2, RPBE and ωB97M-V are such single points on r²SCAN+rVV10's structures, and not those methods' own minima or saddles. RPBE has no dispersion term, so can put a state that dispersion binds, as it does a large adsorbed molecule, far too high.", "search": "Paths were searched with the potential PET-MAD (PET-MAD-S 1.6, learned from r²SCAN without spin), with D3(BJ) added. From 1 choice of reacting atoms it relaxed 140 poses with the bonds half made, tried to climb from 20 of them to saddles, and drove the bonds from 26 other starts, and found 4 paths, repeats included. 3 of the lowest paths were then tried in DFT. A path, or another reaction altogether, may exist. Beside those counts, a second search from 35 new starts, with another learned potential, offered DFT two further paths. Paths that begin after some other reaction were refused. That was so for 10 of the first search's tries, so another reaction may come first. The lowest product was also sought by a second search, from new starts. A further try sought open lines along which to lead the etchant to the bond, but none looked promising in PET-MAD, so DFT followed none. The adsorbed complex was relaxed from a minimum that this try or an earlier search had met.", "zero_point_terms": "They are harmonic, from the vibrations of 15 atoms at and around the reacting bonds, with all the others held.", "warnings": "The optimiser's points go through the program's interface for dynamics, which can warn of a trajectory's energy whenever the search jumps to an unrelated structure. A real change of electronic state at a given structure shows against its single point, and is then listed as a doubt."}, "known_errors": ["Where 17 saddles from the same search were set against experiments, mostly for small molecules on silicon and metals, r²SCAN+rVV10's energy from the gas was off by 0.38 eV on average (70% of their mean size), and too low in 16. Against seven measured activation energies of eliminations from silanes, halodisilanes and germanes in the gas, r²SCAN+rVV10 with zero-point terms was off by 0.18 eV on average (8%), and missed our mark on the changes between like reactions (0.28 eV off, or about 100% of their mean size). On those molecules ωB97M-V (7%) and CCSD(T) (5%) met our marks. The highest step of one atom's removal didn't predict the measured activation energies of eight whole etches of Si and SiO₂, and missed our mark. Three of those, all by halogens or their atoms, had a stage for which no path to a stable product was found, and the other five were off by 0.8 eV on average (about 80%).", "In a random 44 steps with a whole barrier, a harder search from another seed moved that by a mean 0.04 eV (3%), and lowered no highest saddle by over 0.05 eV, but in two it found only a barrier 0.3 or 0.5 eV (5 or 48%) higher. Of eight with a partial or stray path, it lowered one by 1.05 eV (75% of those barriers' mean). Of 11 with no barrier, it gave a saddle in one. ", "Energies are electronic ones, extrapolated to no smearing, with no zero-point, thermal or entropy terms and no spin–orbit coupling. They hold for this slab and coverage, and the slab's size wasn't varied for this case.", "A surface that earlier steps prepared may not be in its lowest form. ", "The earlier steps leave the group in a pit, where its neighbours' new atoms can press on it, and its leaving relieves that strain. "], "doubts": ["In this step both of the molecule's halves form new bonds. A step in which one atom is taken and the rest escapes as a radical wasn't searched, and may be easier.", "In the surface before the step F76 lies 2.4 Å under Ge46, where it may not get directly from the gas."], "reacting_bonds": {"mechanism_searched": "The reacting Ge atom gains Br, and the Ge atom from which it parts gains Br.", "where_the_product's_search_began": "directly", "bonds_to_form": ["Ge46–Br77", "Ge37–Br78"], "bonds_to_break": ["Br77–Br78", "Ge46–Ge37"]}, "outcome": "No path for this step was found, so the barrier is unknown. The search ended thus: “The search hadn't ended after 540 DFT calculations.” The product is the lowest that a separate search with the potential found, relaxed by DFT.", "values": [{"quantity": "barrier", "definition": "No path was found.", "eV": null}, {"quantity": "adsorption energy", "definition": "The energy of the adsorbed complex less that of the reactants apart. It's negative where the gas binds, before it reacts. Only places near the reacting sites were searched.", "eV": {"r²SCAN+rVV10": -0.36, "HSE06-D3(BJ)": -0.27, "rev-vdW-DF2": -0.24, "RPBE": 0.64, "ωB97M-V": -0.35}, "agreement": "The slab's 4 methods with dispersion agree on the sign, and span 0.12 eV, or 33% of r²SCAN+rVV10's value. RPBE, without dispersion, has the opposite sign to r²SCAN+rVV10.", "zero_point_term_to_add_eV": {"r²SCAN+rVV10": 0.01}}, {"quantity": "reaction energy", "definition": "The energy of the products apart less that of the reactants apart. It's negative where the step releases energy.", "eV": {"r²SCAN+rVV10": -1.7, "HSE06-D3(BJ)": -1.78, "rev-vdW-DF2": -1.61, "RPBE": -1.94, "ωB97M-V": -1.69}, "agreement": "The slab's 4 methods with dispersion agree on the sign, and span 0.17 eV, or 10% of r²SCAN+rVV10's value. RPBE, without dispersion, has the same sign as r²SCAN+rVV10.", "zero_point_term_to_add_eV": {"r²SCAN+rVV10": 0.01}}], "states": {"about": "All of these are r²SCAN+rVV10's, unless a key names another method. An atom's number is its place in the cell, and a bonded neighbour is any atom within about 1.3 times the sum of the covalent radii, which at a saddle can be a mere contact. Energies count from the surface before the step, with any arriving gas far away. Bader's charges are left out where their basins were doubtful, and on a slab with covalent bonds between like atoms, where their signs can mislead. Löwdin's are on another scale, and are too positive by the electrons that their orbitals miss, as their mean shows. A slab's gap and edges are those of the whole thin slab at its k-points, surface states and underside included, so they aren't the material's own. Those points omit Γ, so they can overstate even the slab's gap, and serve only to compare states. Where a molecule has no bound empty level, its LUMO is a state of its box. The dipole is the whole cell's, and is positive where its positive end is on top.", "in_order": [{"state": "the surface before the step", "is": "a minimum", "lengths_Å": {"Ge46–Ge37": 2.46}, "bonded_neighbours_Å": {"Ge37": "Ge47 2.42, Ge52 2.43, Ge46 2.46, Ge28 2.54", "Ge46": "F64 1.70, F73 1.73, F75 1.74, Ge37 2.46"}, "loewdin_charges_e": {"Ge37": -0.01, "Ge46": 1.5, "mean of all atoms": 0.03}, "gap_eV": {"r²SCAN+rVV10": 1.49, "HSE06-D3(BJ)": 1.86}, "band_edges_from_the_vacuum_eV": {"r²SCAN+rVV10": {"highest_filled": -7.62, "lowest_empty": -6.13}, "HSE06-D3(BJ)": {"highest_filled": -7.94, "lowest_empty": -6.08}}, "dipole_e_Å": -2.01}, {"state": "the arriving gas", "is": "a molecule of Br₂", "lengths_Å": {"Br77–Br78": 2.29}, "bonded_neighbours_Å": {"Br77": "Br78 2.29", "Br78": "Br77 2.29"}, "loewdin_charges_e": {"Br77": 0.03, "Br78": 0.03, "mean of all atoms": 0.03}, "homo_lumo_gap_eV": {"r²SCAN+rVV10": 2.65, "HSE06-D3(BJ)": 3.71}}, {"state": "the adsorbed complex", "is": "a minimum off the path, the lowest that was found with the gas whole, which may lie at another site", "energy_eV": -0.36, "lengths_Å": {"Br77–Br78": 2.3, "Br77–F70": 2.79, "Br78–F66": 2.87}, "bonded_neighbours_Å": {"F66": "Ge48 1.75", "F70": "Ge52 1.76", "Br77": "Br78 2.30", "Br78": "Br77 2.30"}, "loewdin_charges_e": {"F66": -0.45, "F70": -0.46, "Br77": 0.1, "Br78": 0.09, "mean of all atoms": 0.03}, "gap_eV": {"r²SCAN+rVV10": 1.48, "HSE06-D3(BJ)": 1.86}, "dipole_e_Å": -1.74}, {"state": "the surface after the step", "is": "a minimum", "lengths_Å": {"Ge37–Br78": 2.36}, "bonded_neighbours_Å": {"Ge37": "Br78 2.36, Ge47 2.42, Ge52 2.43, Ge28 2.57", "Br78": "Ge37 2.36"}, "loewdin_charges_e": {"Ge37": 0.25, "Br78": -0.08, "mean of all atoms": 0.03}, "gap_eV": {"r²SCAN+rVV10": 1.46, "HSE06-D3(BJ)": 1.84}, "band_edges_from_the_vacuum_eV": {"r²SCAN+rVV10": {"highest_filled": -7.29, "lowest_empty": -5.83}, "HSE06-D3(BJ)": {"highest_filled": -7.6, "lowest_empty": -5.75}}, "dipole_e_Å": -1.78}, {"state": "the leaving gas", "is": "a molecule of GeBrF₃", "lengths_Å": {"Ge46–Br77": 2.23}, "bonded_neighbours_Å": {"Ge46": "F75 1.70, F73 1.70, F64 1.70, Br77 2.23", "Br77": "Ge46 2.23"}, "loewdin_charges_e": {"Ge46": 1.72, "Br77": -0.1, "mean of all atoms": 0.05}, "homo_lumo_gap_eV": {"r²SCAN+rVV10": 5.82, "HSE06-D3(BJ)": 6.77}}]}, "structures": {"about": "Positions in Å of the reacting groups and the atoms that hold them, with the vacuum along +z. The minima and saddles are r²SCAN+rVV10's. The slab is periodic in its plane, so two bonded atoms may be printed a cell apart.", "the surface before the step": "Ge28 2.05 8.03 11.75; Ge37 1.82 8.09 14.28; Ge46 3.15 7.31 16.20; Ge47 1.96 10.44 14.85; Ge52 -0.28 7.01 14.84; F64 2.43 7.90 17.63; F73 3.35 5.62 16.53; F75 4.77 7.94 16.31", "the surface after the step": "Ge28 2.04 8.01 11.79; Ge37 1.80 8.06 14.35; Ge47 2.06 10.40 14.91; Ge52 -0.35 7.04 14.83; Br78 2.73 6.82 16.12"}, "run_times": ["r²SCAN+rVV10 relaxation, with the learned potential PET-MAD choosing the steps, 18 runs (72 to 78 atoms): 61 to 381 s each on 16 vCPUs (AMD EPYC, Intel Xeon).", "r²SCAN+rVV10 single point, with a search for lower electronic states, 21 runs (72 to 78 atoms): 125 to 453 s each on 16 vCPUs (AMD EPYC, AMD EPYC 9755, Intel Xeon, Intel Xeon 6975P-C).", "search for the lowest product with the learned potential PET-MAD and D3(BJ), 4 runs (74 to 78 atoms): 159 to 456 s each on 16 vCPUs (AMD EPYC, Intel Xeon).", "r²SCAN+rVV10 relaxation of a molecule in the DFT code, with the learned potential PET-MAD choosing the steps, 4 runs (2 to 5 atoms): 16 to 46 s each on 8 vCPUs (AMD EPYC, Intel Xeon).", "r²SCAN+rVV10 single point of a molecule in the DFT code, with a search for lower electronic states, 4 runs (2 to 5 atoms): 18 to 68 s each on 8 vCPUs (AMD EPYC, Intel Xeon).", "relaxations with the learned potential PET-MAD and D3(BJ) (76 atoms): 165 s on 8 vCPUs (AMD EPYC).", "search for the step's paths with the learned potential PET-MAD and D3(BJ), 2 runs (78 atoms): 1,581 to 3,175 s each on 16 vCPUs (Intel Xeon).", "starts for a second search with the learned potential PET-MAD and D3(BJ), 2 runs (78 atoms): 154 to 473 s each on 8 vCPUs (AMD EPYC, Intel Xeon).", "searches for saddles and their ends with a learned potential, and not DFT, 2 runs (78 atoms): 41 to 310 s each on one shared H100.", "single points on a second search's paths with the learned potential PET-MAD and D3(BJ), 2 runs (78 atoms): 35 to 76 s each on 4 vCPUs (Intel Xeon).", "r²SCAN+rVV10 search for saddles and their ends in the DFT code, with the learned potential PET-MAD choosing the steps, 2 runs (78 atoms): 8,822 to 16,537 s each on 16 vCPUs (AMD EPYC).", "first guesses at the step's saddles with the learned potential PET-MAD and D3(BJ) (78 atoms): 347 s on 16 vCPUs (AMD EPYC).", "relaxations with a learned potential, and not DFT (73 atoms): 23 s on one shared H100.", "checks of the proposed structures with the learned potential PET-MAD and D3(BJ) (78 atoms): 39 s on 8 vCPUs (AMD EPYC).", "rev-vdW-DF2 single point of a molecule in the DFT code, with a search for lower electronic states, 2 runs (2 to 5 atoms): 36 to 47 s each on 8 vCPUs (Intel Xeon).", "RPBE single point of a molecule in the DFT code, with a search for lower electronic states, 2 runs (2 to 5 atoms): 22 to 29 s each on 8 vCPUs (Intel Xeon).", "HSE06-D3(BJ) single point of a molecule in the DFT code, with a search for lower electronic states, 2 runs (2 to 5 atoms): 42 to 65 s each on 8 vCPUs (Intel Xeon).", "ωB97M-V single point of a molecule in the DFT code, with a search for lower electronic states, 2 runs (2 to 5 atoms): 51 to 70 s each on 8 vCPUs (AMD EPYC 9755).", "rev-vdW-DF2 single point, with a search for lower electronic states, 4 runs (73 to 78 atoms): 93 to 251 s each on 16 vCPUs (AMD EPYC, Intel Xeon, Intel Xeon 6975P-C).", "RPBE single point, with a search for lower electronic states, 4 runs (73 to 78 atoms): 88 to 260 s each on 16 vCPUs (AMD EPYC, Intel Xeon, Intel Xeon Platinum 8488C).", "HSE06-D3(BJ) single point, with a search for lower electronic states (76 atoms): 1,566 s on 16 vCPUs (Intel Xeon).", "ωB97M-V single point, with a search for lower electronic states, 3 runs (73 to 78 atoms): 66 to 79 s each on one H100.", "HSE06-D3(BJ) single point, with a search for lower electronic states, 3 runs (73 to 78 atoms): 25 to 33 s each on one H100.", "r²SCAN+rVV10 force constants by finite differences in the DFT code, 8 runs (73 to 78 atoms): 2,025 to 3,026 s each on 16 vCPUs (AMD EPYC 9755, Intel Xeon 6975P-C, Intel Xeon Platinum 8488C).", "r²SCAN+rVV10 force constants by finite differences in the DFT code, 2 runs (2 to 5 atoms): 93 to 128 s each on 8 vCPUs (AMD EPYC 9755, Intel Xeon).", "rev-vdW-DF2 single points on 3 structures in the DFT code, with a search for lower electronic states (78 atoms): 313 s on 16 vCPUs (AMD EPYC).", "RPBE single points on 3 structures in the DFT code, with a search for lower electronic states (78 atoms): 331 s on 16 vCPUs (AMD EPYC).", "HSE06-D3(BJ) single points on 3 structures in the DFT code, with a search for lower electronic states (78 atoms): 88 s on one H100.", "search for open lines to the bond with the learned potential PET-MAD and D3(BJ) (78 atoms): 448 s on 16 vCPUs (AMD EPYC)."]}